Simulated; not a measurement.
{"formula": "VS", "space_group": "P-6m2", "property": "Bader charges", "method": {"name": "r²SCAN, with Bader's analysis of the density", "program": "our DFT code", "known_error": "In our tests on over 100 crystals, our DFT code's and VASP's mean charges of an element differed by 0.01 e in the median, and by about 0.3 e at most, in perchlorates, where our DFT code's match a calculation with all the electrons."}, "notes": ["A Bader charge is not an oxidation state: in a salt it's usually smaller, and in an alloy it also counts how the atoms share the space.", "Our own script averages the atoms' charges, and gives any maximum of the density on a bond between two like atoms of a non-metal or metalloid to those atoms.", "Electrons between the atoms, as in an electride, count as an atom's unless the density has a maximum there.", "The remaining notes are on the crystal's structure and ground state.", "Without a U, r²SCAN can turn an insulating sulfide or selenide with moments into a metal, as r²SCAN did GaV₄S₈ in our tests, though most such metals had no gap in HSE06 either."], "caution": "The crystal's structure or ground state is in some doubt; see the notes after the results.", "values": {"mean_charges_e": {"V": 1.22, "S": -1.22}, "mean_basin_volumes_Å3": {"V": 9.8, "S": 16.8}}, "structure": {"cell": {"a": 3.154, "c": 3.081}, "sites": [["V", "1a", 0, 0, 0], ["S", "1d", "1/3", "2/3", 0.5]], "relaxed_in": "r²SCAN", "starting_structure": "a calculated one from the Open Quantum Materials Database"}, "ground_state": {"method": "r²SCAN", "program": "our DFT code", "energy_above_hull_meV_per_atom": 312, "magnetic_order": "antiferromagnetic"}, "notes_on_the_results": {"notes": ["The remaining notes are on the crystal's structure and ground state.", "The crystal lies 312 meV per atom above another structure of this formula, one from the Materials Project in space group P6_3/mmc.", "Another structure of this formula, one from the Materials Project in space group Cmcm, lies 312 meV per atom below the crystal.", "DFT often gives a metal weak moments that the real one lacks, so this one's may not be real.", "In its magnetic order, a distortion strains the crystal by up to 0.6%, which is averaged out in the structure that is given."]}, "run_times": {"this_property": ["Our DFT code, r²SCAN single point with Bader charges (4 atoms, 4,752 k-points, spin-polarised): 41 s on 16 vCPUs (AMD EPYC)."]}}